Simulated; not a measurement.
{"formula": "CsSc(SeO3)2", "space_group": "Pnma", "property": "relaxed structure and ground state", "method": {"name": "PBEsol", "program": "dft", "in_general": "The crystal is relaxed with density functional theory in a plane-wave PAW code, using PBEsol, a GGA functional, with spin. DFT starts from a learned potential's guess (PET-MAD or PET-OMat) where that lies near the starting structure, and from the starting structure too where the guess goes far. A few collinear magnetic orders are tried wherever a moment survives, and the relaxation keeps the starting symmetry unless such an order lowers it. All this is at 0 K, for perfectly ordered crystals, without zero-point energy, spin–orbit coupling, a Hubbard U or long-range dispersion forces."}, "values": {"volume_Å3_per_atom": 17.25, "density_g_per_cm3": 4.16, "formation_energy_eV_per_atom": -1.815, "band_gap_eV": 4.26, "least_direct_gap_eV": 4.29, "magnetic_order": "none"}, "structure": {"cell": {"a": 17.687, "b": 5.614, "c": 6.948}, "sites": [["Cs", "4c", 0.1036, 0.25, 0.1301], ["Sc", "4c", 0.3707, 0.25, 0.1455], ["Se", "4c", 0.0315, 0.25, 0.6076], ["Se", "4c", 0.2491, 0.25, 0.5833], ["O", "4c", 0.3152, 0.25, 0.4046], ["O", "4c", 0.4348, 0.25, 0.8834], ["O", "8d", 0.0527, 0.0121, 0.753], ["O", "8d", 0.1939, 0.0151, 0.5158]], "relaxed_in": "PBEsol", "starting_structure": "a measured one from the Crystallography Open Database", "before_relaxation": {"space_group": "Pnma", "cell": {"a": 17.48, "b": 5.604, "c": 6.992}, "sites": [["Cs", "4c", 0.1062, 0.25, 0.1306], ["Sc", "4c", 0.3698, 0.25, 0.1471], ["Se", "4c", 0.0311, 0.25, 0.6101], ["Se", "4c", 0.2518, 0.25, 0.5848], ["O", "4c", 0.3151, 0.25, 0.407], ["O", "4c", 0.4344, 0.25, 0.8851], ["O", "8d", 0.0524, 0.0128, 0.7529], ["O", "8d", 0.1965, 0.0184, 0.5241]]}}, "measured": ["Measured at 298 K: a = 17.480 Å, b = 5.604 Å and c = 6.992 Å (Song and Ok, Inorganic Chemistry, 2015; COD 4342921). The relaxed volume is 0.7% larger. In the measured cell, the relaxed fractional coordinates put every atom within 0.08 Å of its measured place."], "notes_on_the_results": {"notes": ["Relaxed CsSc(SeO₃)₂: space group Pnma, 40 atoms in the primitive cell, 17.25 Å³ per atom, 4.16 g/cm³", "Neighbours: Cs has 12 O (10 at 3.08 to 3.52 and 2 at 3.96 Å) and 4 Se (1 at 3.55, 2 at 3.84 and 1 at 3.85 Å) [3 more Se at 4.07 to 4.11 Å]. Sc has 6 O at 2.05 to 2.15 Å [ScO₆ octahedron, angles 86 to 97°]. Se1 has 3 O (1 at 1.71 and 2 at 1.72 Å) and 1 Cs at 3.55 Å. Se2 has 3 O at 1.71 Å and 2 Cs at 3.84 Å. O1 and O2 have 1 Se at 1.71 Å, 1 Sc at 2.05 to 2.15 Å (Se–O–Sc 120 to 165°) and 2 Cs at 3.38 to 3.52 Å. O3 has 1 Se at 1.72 Å, 1 Sc at 2.14 Å (Se–O–Sc 118°) and 2 Cs at 3.08 and 3.24 Å. O4 has 1 Se at 1.71 Å, 1 Sc at 2.08 Å (Se–O–Sc 138°) and 2 Cs at 3.39 and 3.96 Å.", "Formation energy: −1.815 eV per atom, from bcc Cs (space group Im-3m), hcp Sc (space group P6_3/mmc), trigonal Se (space group P3_121) and O₂ molecules.", "Magnetism: no moments survive from a start with parallel spins.", "Band gap (PBEsol): 4.26 eV, indirect, from a point near k = (0, 0.25, 0.21) to the zone-boundary point k = (0, 0.5, 0.5). The least direct gap is 4.29 eV, at a point near k = (0, 0.43, 0.37). Here k is in the reciprocal axes of the conventional cell."]}, "run_times": {"this_calculation": ["The learned potential PET-MAD, first guess at the structure, which DFT may not use (40 atoms): 14 s on 4 vCPUs (AMD EPYC).", "PBEsol single point (40 atoms, 16 k-points, spin-polarised): 95 s on 4 vCPUs (Intel Xeon).", "PBEsol single point (40 atoms, 72 k-points): 15 s on 16 vCPUs (AMD EPYC).", "PBEsol relaxation (40 atoms, 16 k-points, 7 steps): 20 s on 16 vCPUs (AMD EPYC).", "PBEsol single point with band energies, 3 runs (40 atoms, 16 k-points): from 13 s (bands at 16 k-points) to 24 s (bands at 36 k-points) on 16 vCPUs (AMD EPYC), summing to 54 s.", "Together these used 31 vCPU-minutes."]}}